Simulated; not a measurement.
{"formula": "YTc2", "space_group": "P6_3/mmc", "property": "electron–phonon coupling and superconductivity", "method": {"name": "An attempt at harmonic phonons and their coupling to the electrons by linear response in r²SCAN, without spin–orbit coupling", "program": "dft", "known_error": "In our tests, several metals that have been made had an imaginary phonon in PBEsol, and of the 48 that didn't, three had one in r²SCAN."}, "structure": {"cell": {"a": 5.36, "c": 8.843}, "sites": [["Y", "4f", "1/3", "2/3", 0.0625], ["Tc", "2a", 0, 0, 0], ["Tc", "6h", 0.829, 0.658, 0.25]], "relaxed_in": "r²SCAN", "starting_structure": "a calculated one from the Materials Project"}, "values": {"electron_phonon_coupling_lambda": null, "superconducting_temperature_K": null}, "ground_state": {"method": "r²SCAN", "program": "dft", "energy_above_hull_meV_per_atom": 0, "magnetic_order": "none"}, "notes_on_the_results": {"notes": ["No value is given. In r²SCAN it has an imaginary harmonic phonon, of 6.6i meV at q = (0.33, 0, 0) in the reciprocal axes of the cell that is given. The crystal may distort, or be held by its atoms' own motion, or the functional may be wrong. In that phonon, Tc has 100% of the atoms' mean square displacement. That displacement is 60% along c and 40% in the plane of a and b. Of the mean square motion between Tc and its nearest neighbours (Tc), 42% is along the bonds and the rest across them. The run stops at the first phonon past about 2.5i meV, so any that it hadn't reached may be more strongly imaginary."]}, "run_times": {"this_property": ["r²SCAN single point, 2 runs (12 atoms): 8 s (75 k-points) and 22 s (486 k-points) on 4 vCPUs.", "r²SCAN relaxation, 2 runs (12 atoms, 5 steps): 20 s (245 k-points) and 35 s (486 k-points) on 4 vCPUs (Intel Xeon 6975P-C).", "r²SCAN DFPT electron–phonon coupling with its ground state, Boltzmann resistivity and Eliashberg equations, stopped early after an imaginary phonon (12 atoms, 144 k-points, 18-point q-mesh): 26 min on 60 vCPUs (Intel Xeon).", "Together these used 26 vCPU-hours."]}}